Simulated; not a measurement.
{"formula": "Sr3PoO6", "space_group": "P2_1/c", "property": "spin–orbit splittings at the band edges", "method": {"name": "r²SCAN with spin–orbit coupling", "program": "dft", "known_error": "In our tests on 11 semiconductors with no atom heavier than tellurium, r²SCAN's split-off energies were typically 5% under the measured ones (in Carrier and Wei, arXiv:cond-mat/0403409), while its gaps are usually too narrow, and its spin splittings have had only one test against measurement (Sakano et al., arXiv:1205.3005)."}, "notes": ["The bands, and so the gap, were made self-consistent with spin–orbit coupling, with no atom moved.", "The crystal has an inversion, which with time reversal keeps every level twofold, so no band's spins are split.", "Coordinates of k are in the reciprocal axes of the conventional cell.", "The remaining notes are on the crystal's structure and ground state.", "Nearly all the compounds of Po from which the hull is built are copies of like elements' compounds, so a missing competing phase is likelier than usual."], "caution": "The crystal's structure or ground state is in some doubt; see the notes after the results.", "structure": {"cell": {"a": 5.957, "b": 6.194, "c": 10.427, "beta": 124.99}, "sites": [["Sr", "2a", 0, 0, 0], ["Sr", "4e", 0.2607, 0.0509, 0.746], ["Po", "2d", 0.5, 0, 0.5], ["O", "4e", 0.166, 0.0531, 0.2754], ["O", "4e", 0.2695, 0.6798, 0.0482], ["O", "4e", 0.3956, 0.2282, 0.0682]], "relaxed_in": "r²SCAN", "starting_structure": "a guess, made by putting other elements into another crystal's structure, with its cell estimated from like compounds, by learned potentials and a fit to DFT's volumes"}, "values": {"r²SCAN_gap_without_the_coupling_eV": 2.42, "r²SCAN_gap_with_the_coupling_eV": 2.46, "valence_top_at": "zone-boundary point k = (0, 0.5, 0.5)", "conduction_bottom_at": "Γ", "valence_spin_splitting_meV": 0, "valence_spin_splitting_coefficient_α_eV_Å": 0, "conduction_spin_splitting_meV": 0, "conduction_spin_splitting_coefficient_α_eV_Å": 0}, "ground_state": {"method": "r²SCAN", "program": "dft", "energy_above_hull_meV_per_atom": 0, "magnetic_order": "none"}, "notes_on_the_results": {"notes": ["Without the coupling, neither edge is a threefold level that lies clear of the other bands, so no split-off energy is given.", "The remaining notes are on the crystal's structure and ground state.", "Spin–orbit coupling narrows the gap in r²SCAN little, if at all. In our tests on such compounds of Pb, Bi or Po, that gap was typically 20 to 30% narrower than HSE06's, which may itself be too wide."]}, "run_times": {"this_property": ["r²SCAN+SOC single point with band energies (20 atoms, 36 k-points, with a search for the band edges over many further k-points): 7.2 min on 16 vCPUs (AMD EPYC)."]}}